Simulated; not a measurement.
{"film": "amorphous In–Zn oxide (In:Zn = 2:1)", "defect": "one H in an oxygen vacancy", "method": "Plane-wave PAW DFT in VASP 6.6.1, with the potentials In_d, Ga_d_GW, Zn, O and H, at 450 eV, in a periodic amorphous cell of about 72 metal atoms, made self-consistent at the one k-point (¼, ¼, ¼). Each run begins with a rough one in PBEsol, which in a charged cell gives a BRMIX warning, as it starts from neutral atoms. Every run is a single point at a structure that r²SCAN relaxed in our DFT code, in a cell that a learned potential had quenched. A defect's structure is a minimum from a search about one site. It needn't be the lowest there, nor its charge the stable one. The cell has one defect for about 100 O, and a uniform background cancels any charge. Its O are matched to the perfect film's by the least movement, which also names any vacant site, and a distance from the defect is from the nearest of that site and its H. r²SCAN and LAK are meta-GGAs, and HSE06 is a screened hybrid. A shift is a core electron's binding energy, as XPS sees it, less its element's mean in the perfect cell. An initial-state shift has no hole, and is that of the depth of r²SCAN's 1s level, for the metals too. A shift with the hole comes from the cost in total energy of taking an electron from one atom's O 1s, In 3d, Ga 2p or Zn 2p shell and out of the cell, while the valence electrons relax, without spin, and the atoms and the other core electrons are held. That cost less the 1s level's depth is set against its mean over eight O, or two atoms of that metal, drawn at random from the perfect cell, and the difference is added to the initial-state shift. A defect's cell is aligned with the perfect one on the levels of the half of the atoms that lie furthest from the defect. The atoms described are any hydroxyl's O, the nearest metal to any H on metal and, where electrons are trapped, the nearby metal or pair of metals whose spheres gain most s electrons in r²SCAN. Beside an H, those must also match the metals that hold the electrons in our DFT code. If that leaves no O or no metal, the most changed one is added, which is that within 4 Å whose 1s level the defect moves most, up or down. In, Ga and Zn count as bonded to O within 2.65, 2.35 and 2.5 Å, and to H within 2.45, 2.2 and 2.25, and H to O within 1.3.", "film's_making": "The film is modelled by 8 cubic, periodic and stoichiometric cells of 168 atoms, with no surface and no hydrogen of their own. A learned potential cooled each from a melt, at 30 K/ps from 1,900 to 700 K, at no pressure. Most compositions were cooled more slowly, but those like this one then tend to crystallise. r²SCAN relaxed the cells to zero pressure, though a cube keeps a shear stress of about 1 GPa, and aged them: it put a vacancy (neutral, and +2) or a proton at each O, or a hydride beside each metal atom, relaxed, undid that and relaxed again, and kept any form that was over 0.04 eV lower with no O–O or metal–metal bond. A wider search can still find lower ones. A sputtered or ALD film isn't made so, and its structure may differ.", "known_errors": "An initial-state shift can have the wrong sign beside a defect: in our first 450 or so defects, r²SCAN's hole added 0.4 to 1.0 eV at a hydroxyl, and took 0.3 to 1.0 eV from a metal with trapped electrons, 0.2 ± 0.1 from a hydride's metal and 0.1 ± 0.2 from an O beside a vacancy. Beside a charged defect that was alone, with no free carriers, the shifts would be roughly 0.2 eV higher for each positive charge and lower for each negative one, which can be 100% of them, and that isn't added. The few drawn atoms leave the zero of the shifts with a hole unsure by about 0.04 eV, or 8% of a shift of 0.5 eV. In five defects' cells, a cutoff of 600 eV or four k-points moved r²SCAN's shifts by at most 0.01 eV, or 2% of their mean size. Between gases, such shifts were within about 5% of those of PySCF with all electrons, though each metal had only two or three gases. No larger cell was tried, and no second code has repeated a film.", "lab_check": "Against hydroxyls' measured O 1s shifts in eight crystalline hydroxides and oxyhydroxides, r²SCAN's were 14% (0.16 eV) off on average, mostly too small, which passes our bar of 25%. LAK's and HSE06's were 12% off. In amorphous InGaZnO₄, ZnGa₂O₄ and ZnAl₂O₄, seven separations of O 1s from a metal's line, less the same in that metal's own oxide, were 92% (0.23 eV) off in r²SCAN, which misses that bar, though the sources themselves scatter by 0.1 to 0.3 eV. The shifts of metal–metal bonds in GaSe and InSe had the right sign and were 33% too small, but are too few for a test. No shift at a vacancy or a hydride was checked.", "series": "XPS shifts: single H atoms in oxygen vacancies in amorphous In–Zn oxide (In:Zn = 2:1)", "cell": {"name": "cell 7, site 78", "atoms_with_no_defect": "In48 Zn24 O96", "side_Å": 13.01, "film's_density_g/cm³": 6.48}, "charge": "−1", "hydrogen_is": "H on metal", "metals_about_the_vacant_site_in_the_perfect_film": "In3Zn", "atoms_within_4_Å_of_the_defect_or_described_below,_by_their_numbers_in_this_cell,_xyz_in_Å": "the vacant site: 2.76 1.28 -1.30; H 167: 0.00 0.00 0.00; Zn 60: 0.22 0.45 1.67; In 5: 1.65 -0.14 -1.03; In 26: 4.03 1.31 -2.77; In 32: 1.43 2.69 -1.57; O 128: 2.17 -0.63 1.00; In 7: -1.67 0.79 -1.67; O 150: -0.51 2.32 -0.90; Zn 65: -1.33 -2.18 0.60; O 94: -1.02 -1.04 2.19; O 117: 0.04 0.01 -2.64; O 95: 4.64 -0.67 -1.90; O 76: 5.24 2.55 -1.37; O 98: -2.93 0.31 -0.10; O 109: -1.57 -2.13 -1.33; O 135: -1.11 1.90 2.08; O 89: 2.81 0.65 -4.37; O 155: 2.70 4.39 -1.72; O 121: 4.06 2.55 1.29; O 130: 1.82 -2.12 -1.70; O 142: 0.80 2.78 -3.55; In 22: 3.81 0.41 1.79; O 105: 1.25 3.71 0.52; O 118: 0.26 -3.38 0.70; In 28: 4.40 4.19 -0.28; O 103: 1.79 1.22 2.88; In 18: -0.09 -2.04 -3.05; O 127: 4.03 3.36 -4.09; In 29: -0.83 3.57 0.74; In 3: 2.28 -2.68 1.56; Zn 69: 2.33 3.09 2.12; In 41: 0.59 0.93 -4.53; Zn 66: -6.42 1.42 -0.23; O 75: 5.83 0.14 0.99", "about_this_form": ["A wider search in r²SCAN has since found a lower form at this site and charge.", "Its H is bonded as at charge +1, and metals nearby trap the two further electrons. Except in Ga-rich films with no In, such forms nearly always lie over their site's form at +1 in HSE06, even with the Fermi level at the conduction edge."], "atoms": [{"line": "O 1s of atom 150", "is": "the most changed O within 4 Å", "neighbours_(and_how_many_O_each_metal_has)": "In at 2.06 Å (5 O), In at 2.08 Å (5 O), In at 2.09 Å (4 O)", "from_the_defect_Å": 2.54, "in_the_perfect_film": "Zn at 2.10 Å (5 O), In at 2.15 Å (6 O), In at 2.17 Å (5 O), In at 2.30 Å (5 O)", "moved_from_there_Å": 1.4, "initial-state_shift_in_r²SCAN_eV": -0.79, "of_which_the_change_from_the_perfect_film_eV": -0.79, "shift_with_the_hole_eV": {"r²SCAN": -0.82, "LAK": -0.87, "HSE06": -0.85}}, {"line": "Zn 2p of atom 60", "is": "the nearest metal to an H on metal", "neighbours": "O at 2.00, 2.01, 2.13 and 2.32 Å; H at 1.74 Å; nearest metal In at 3.11 Å", "from_the_defect_Å": 1.74, "in_the_perfect_film": "O at 2.00, 2.04, 2.10, 2.16 and 2.20 Å; nearest metal In at 3.11 Å", "moved_from_there_Å": 0.18, "initial-state_shift_in_r²SCAN_eV": 0.44, "of_which_the_change_from_the_perfect_film_eV": 0.49, "shift_with_the_hole_eV": {"r²SCAN": 0.24, "LAK": 0.26, "HSE06": 0.24}}, {"line": "In 3d of atom 5", "is": "a metal with a share of the trapped electrons", "neighbours": "O at 2.10, 2.15 and 2.28 Å; H at 1.95 Å; nearest metal In at 2.89 Å", "from_the_defect_Å": 1.83, "in_the_perfect_film": "O at 2.05, 2.06, 2.11, 2.17 and 2.19 Å; nearest metal Zn at 3.11 Å", "moved_from_there_Å": 0.23, "s_electrons_gained_in_r²SCAN": 0.09, "initial-state_shift_in_r²SCAN_eV": 0.67, "of_which_the_change_from_the_perfect_film_eV": 0.69, "shift_with_the_hole_eV": {"r²SCAN": -0.02, "LAK": -0.04, "HSE06": 0.01}}, {"line": "In 3d of atom 32", "is": "a metal with a share of the trapped electrons", "neighbours": "O at 2.08, 2.09, 2.13 and 2.33 Å; nearest metal In at 2.89 Å", "from_the_defect_Å": 1.95, "in_the_perfect_film": "O at 2.02, 2.09, 2.09, 2.17 and 2.30 Å; nearest metal Zn at 2.90 Å", "moved_from_there_Å": 0.22, "s_electrons_gained_in_r²SCAN": 0.06, "initial-state_shift_in_r²SCAN_eV": 0.14, "of_which_the_change_from_the_perfect_film_eV": 0.43, "shift_with_the_hole_eV": {"r²SCAN": -0.35, "LAK": -0.4, "HSE06": -0.34}}], "other_atoms_within_4_Å": {"columns": "the atom (and its neighbours), its distance from the defect in Å, its initial-state shift in r²SCAN, and the change in that from the perfect film, in eV", "rows": ["In 26 (5 O, was 6 O) 1.93 0.59 0.69", "O 128 (In3Zn) 2.47 0.27 -0.12", "In 7 (5 O, was 6 O) 2.49 -0.29 -0.01", "Zn 65 (4 O) 2.62 -0.07 0.14", "O 94 (InZn3) 2.63 0.06 0.06", "O 117 (In4) 2.64 0.31 0.06", "O 95 (In2Zn2) 2.78 0.15 0.27", "O 76 (In3Zn) 2.78 0.56 0.34", "O 98 (In3) 2.95 -0.40 0.33", "O 109 (In2Zn2) 2.96 -0.50 0.19", "O 135 (In2Zn2) 3.03 0.05 -0.01", "O 89 (In3Zn) 3.13 0.30 0.17", "O 155 (In2Zn2) 3.14 0.08 0.24", "O 121 (In3Zn) 3.17 0.14 0.06", "O 130 (In4) 3.27 0.12 -0.08", "O 142 (In3) 3.34 -0.72 -0.20", "In 22 (6 O) 3.37 0.61 -0.14", "O 105 (In2Zn2, was In2Zn) 3.39 -0.05 -0.21", "O 118 (In3Zn) 3.46 -0.23 0.07", "In 28 (6 O) 3.49 0.13 0.19", "O 103 (In2Zn2) 3.61 0.46 0.09", "In 18 (6 O) 3.67 0.34 -0.12", "O 127 (In2Zn2) 3.71 -0.10 0.05", "In 29 (5 O, was 4 O) 3.74 -0.14 -0.49", "In 3 (5 O) 3.85 0.13 0.10", "Zn 69 (4 O) 3.89 -0.07 -0.10", "In 41 (6 O) 3.91 -0.24 -0.05", "Zn 66 (4 O) 3.98 0.17 0.15", "O 75 (In2Zn2) 3.99 0.35 0.01"]}, "initial-state_shifts_in_r²SCAN_of_the_cell's_95_O": {"mean_change_from_the_perfect_film_of_the_19_within_4_Å_eV": 0.03, "greatest_eV": {"here": 0.8, "at_the_same_sites_in_the_perfect_film": 0.89}, "number_over_+0.8_eV": {"here": 1, "at_the_same_sites_in_the_perfect_film": 1}}, "rough_addition_to_the_shifts_beside_the_defect_if_it_were_alone,_with_no_background_or_free_carriers,_as_a_point_charge_in_the_film's_calculated_static_permittivity_eV": -0.18, "mean_seconds_for_one_hole_on_16_vCPUs,_with_the_last_two_starting_from_r²SCAN's_orbitals": {"the start in PBEsol": 222, "r²SCAN": 506, "LAK": 552, "HSE06": 2119}, "run_times": ["r²SCAN ground state, with core levels and field gradients, in VASP, 2 runs (168 atoms): 639 to 696 s each on 16 vCPUs (AMD EPYC, Intel Xeon).", "single points with a core hole in r²SCAN, then LAK, then HSE06, in VASP, 4 runs (168 atoms): 2,944 to 3,747 s each on 16 vCPUs (AMD EPYC, Intel Xeon).", "LAK ground state, with core levels and field gradients, in VASP (168 atoms): 824 s on 16 vCPUs (Intel Xeon).", "HSE06 ground state, with core levels and field gradients, in VASP (168 atoms): 2,565 s on 16 vCPUs (AMD EPYC)."]}